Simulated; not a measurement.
{"formula": "HgIn2S4", "space_group": "Fd-3m", "property": "relaxed structure and ground state", "method": {"name": "r²SCAN+rVV10", "program": "dft", "spin_orbit_shift_from": {"band gap": "r²SCAN+rVV10+SOC", "formation energy": "r²SCAN+rVV10+SOC"}, "in_general": "The crystal is relaxed with density functional theory in a plane-wave PAW code, using r²SCAN+rVV10, with spin. That is r²SCAN, a meta-GGA functional, with the nonlocal rVV10 term for dispersion forces. DFT starts from a learned potential's guess (PET-MAD or PET-OMat) where that lies near the starting structure, and from the starting structure too where the guess goes far. A few collinear magnetic orders are tried wherever a moment survives, and the relaxation keeps the starting symmetry unless such an order lowers it. All this is at 0 K, for perfectly ordered crystals, without zero-point energy, spin–orbit coupling or a Hubbard U."}, "values": {"volume_Å3_per_atom": 23.09, "density_g_per_cm3": 5.74, "formation_energy_eV_per_atom": -0.653, "cohesive_energy_eV_per_atom": 3.27, "band_gap_eV": 0.98, "least_direct_gap_eV": 1.25, "formation_energy_with_spin_orbit_eV_per_atom": -0.655, "band_gap_with_spin_orbit_eV": 0.98, "magnetic_order": "none"}, "structure": {"origin_choice": 2, "cell": {"a": 10.894}, "sites": [["Hg", "8a", 0.125, 0.125, 0.125], ["In", "16d", 0.5, 0.5, 0.5], ["S", "32e", 0.2599, 0.2599, 0.2599]], "relaxed_in": "r²SCAN+rVV10", "starting_structure": "a measured one from the Crystallography Open Database", "before_relaxation": {"space_group": "Fd-3m", "origin_choice": 2, "cell": {"a": 10.812}, "sites": [["Hg", "8a", 0.125, 0.125, 0.125], ["In", "16d", 0.5, 0.5, 0.5], ["S", "32e", 0.263, 0.263, 0.263]]}}, "measured": ["Measured at an unlisted temperature: a = 10.812 Å (Hahn and Klingler, Zeitschrift für anorganische und allgemeine Chemie, 1950; COD 9012324). The relaxed volume is 2.3% larger. In the measured cell, the relaxed fractional coordinates put every atom within 0.06 Å of its measured place."], "notes_on_the_results": {"notes": ["Relaxed HgIn₂S₄: space group Fd-3m, 14 atoms in the primitive cell, 23.09 Å³ per atom, 5.74 g/cm³", "Neighbours: Hg has 4 S at 2.55 Å [HgS₄ tetrahedron]. In has 6 S at 2.62 Å [InS₆ octahedron, angles 85 to 95°]. S has 1 Hg at 2.55 Å and 3 In at 2.62 Å. The shortest In–In distance is 3.85 Å.", "Formation energy: −0.653 eV per atom, from solid Hg (space group R-3m), fcc In (space group Fm-3m) and orthorhombic S₈ (space group Fddd).", "Magnetism: no moments survive from a start with parallel spins.", "Band gap (r²SCAN+rVV10): 0.98 eV, indirect, from a point near k = (0.59, 0.59, 0) to Γ. The least direct gap is 1.25 eV, at Γ. Here k is in the reciprocal axes of the conventional cell.", "Band gap in r²SCAN+rVV10, with spin–orbit coupling: 0.98 eV, against 0.98 eV without it. With it the least direct gap is 1.22 eV.", "In r²SCAN+rVV10 the coupling lowers the formation energy by 0.002 eV per atom, to −0.655."]}, "run_times": {"this_calculation": ["r²SCAN+rVV10 single point, 4 runs (14 atoms): from 8 s (3×3×3 k-mesh) to 11 s (128 k-points) on 4 vCPUs (Intel Xeon), summing to 40 s.", "r²SCAN+rVV10 relaxation (14 atoms, 4×4×4 k-mesh, 5 steps): 16 s on 4 vCPUs (Intel Xeon).", "r²SCAN+rVV10 single point with band energies, 3 runs (14 atoms, 3×3×3 k-mesh): from 8 s (bands at 9 k-points) to 14 s (bands at 21 k-points) on 4 vCPUs (Intel Xeon), summing to 33 s.", "r²SCAN+rVV10+SOC single point with band energies (14 atoms, 3×3×3 k-mesh, bands at 7 k-points): 4 s on 16 vCPUs (Intel Xeon).", "Together these used 7.0 vCPU-minutes."]}}